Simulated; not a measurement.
{"formula": "Sr2SeS", "space_group": "R-3m", "property": "relaxed structure and formation energy", "method": {"name": "r²SCAN+rVV10", "program": "dft", "known_error": "On compounds with a large volume per atom in our tests, it missed measured formation enthalpies by 0.06 eV per atom and volumes by 1.7% on average. Its competing phases and elements may have used any of our builds. Put on one zero, their energies agreed within 0.13 meV per atom in nine of ten, but about one magnetic run in fifty ended in another state."}, "notes": ["A learned potential took the relaxation's first steps, and DFT finished it. No distortion of lower symmetry was looked for, except any that an order of spins or orbitals brings, so the crystal may be unstable against one.", "The hull is built from a list of measured and predicted phases of these elements, in the same method. Most of those were relaxed by a learned potential and then loosely by DFT, which in a few left the potential's cell as it was.", "The formation energy is relative to fcc Sr (ferromagnetic in r²SCAN+rVV10, unlike the real metal; the moments lower that metal by about 8 meV per Sr atom), trigonal Se and orthorhombic S₈.", "Our list of phases has no other structure of this formula, so none was compared.", "The relaxed crystal is itself among the listed phases, one from the Materials Project.", "The gap in r²SCAN+rVV10 is typically 20 to 30% too narrow, by our tests."], "structure": {"cell": {"a": 4.332, "c": 21.243}, "sites": [["Sr", "6c", 0, 0, 0.2473], ["Se", "3a", 0, 0, 0], ["S", "3b", 0, 0, 0.5]], "relaxed_in": "r²SCAN+rVV10", "before_relaxation": {"source": "a calculated one from the Materials Project", "space_group": "R-3m", "cell": {"a": 4.356, "c": 21.367}, "sites": [["Sr", "6c", 0, 0, 0.2472], ["Se", "3a", 0, 0, 0], ["S", "3b", 0, 0, 0.5]]}}, "values": {"formation_energy_eV_per_atom": -2.433, "energy_above_hull_meV_per_atom": 6, "cohesive_energy_eV_per_atom": 4.85, "band_gap_eV": 2.64, "gap_is_direct": false, "least_direct_gap_eV": 3.17, "density_g_per_cm3": 4.13, "volume_Å3_per_atom": 28.77, "magnetic_order": "none", "dimensions_of_bonding": 3, "is_polar": false, "nearest_neighbours_Å": {"Sr–S": 3.03, "Sr–Se": 3.1}, "neighbours": {"Sr": "3 S at 3.03 Å and 3 Se at 3.10 Å [SrS₃Se₃ octahedron]", "Se": "6 Sr at 3.10 Å", "S": "6 Sr at 3.03 Å"}, "lowest_mixture_of_other_formulas": [{"formula": "SrS", "space_group": "Fm-3m", "share_of_atoms": 0.5, "formation_energy_eV_per_atom": -2.489, "structure_is_from": "the Materials Project"}, {"formula": "SrSe", "space_group": "Fm-3m", "share_of_atoms": 0.5, "formation_energy_eV_per_atom": -2.388, "structure_is_from": "the Materials Project"}], "energy_above_that_mixture_meV_per_atom": 6}, "notes_on_the_results": {"notes": ["Through its 3 Se and 3 S, Sr shares edges with 12 Sr, and corners with 6 Sr (Sr–S/Se–Sr 180°).", "No moments survive from a start with parallel spins.", "The band gap is indirect, from Γ to the zone-boundary point k = (0, 0.5, 1). The least direct gap lies at the zone-boundary point k = (0, 0.5, 1). Here k is in the reciprocal axes of the conventional cell."]}, "run_times": {"relaxation_and_ground_state": ["r²SCAN+rVV10 single point, 2 runs (4 atoms): 8 s (108 k-points, spin-polarised) and 9 s (392 k-points) on 4 vCPUs (AMD EPYC).", "r²SCAN+rVV10 relaxation (4 atoms, 108 k-points, 5 steps): 9 s on 4 vCPUs (AMD EPYC).", "r²SCAN+rVV10 single point with band energies, 2 runs (4 atoms, 108 k-points): 6 s (bands at 8 k-points) and 8 s (bands at 68 k-points) on 4 vCPUs (AMD EPYC).", "Together these used 2.7 vCPU-minutes."]}}